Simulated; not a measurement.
{"formula": "Tl2Co3ScF12", "space_group": "C2/m", "property": "relaxed structure and formation energy", "method": {"name": "r²SCAN+U (U = 2.3 eV on Co)", "program": "our DFT code", "known_error": "On oxides and halides with a U in our tests, it missed measured formation enthalpies by 0.03 eV per atom and volumes by 1% on average. Its competing phases and elements may have used any of our builds. Put on one zero, their energies agreed within 0.13 meV per atom in nine of ten, but about one magnetic run in fifty ended in another state."}, "notes": ["A learned potential took the relaxation's first steps, and DFT finished it. No distortion of lower symmetry was looked for, except any that an order of spins or orbitals brings, so the crystal may be unstable against one.", "The values with spin–orbit coupling rest on a further run, with no atom moved and the spins started along c. All the others leave it out. In our tests on six compounds, our DFT code and VASP differed by 0.01 eV per atom on average in the coupling's effect on the formation energy.", "The hull is built from a list of measured and predicted phases of these elements, in the same method. Most of those were relaxed by a learned potential and then loosely by DFT, which in a few left the potential's cell as it was.", "The energies of the metals with a U, and of O₂, F₂ and Cl₂, each have a shift that is fitted to measured formation enthalpies.", "In our tests on fluorides of Cr and Co, the method favoured the metal's higher valence by about 0.2 eV per metal atom, which bears on the energy above the hull.", "The states at the Fermi level are averaged over about 0.1 eV.", "A label such as Co1 counts that element's sites, in the structure's order.", "Our list of phases has no other structure of this formula, so none was compared.", "r²SCAN+U can choose the wrong magnetic order, or give one to a crystal that really has none.", "With a U, an order of the d orbitals can distort a crystal far more than it really does."], "caution": "Some of these results are doubtful; see the notes after them.", "structure": {"cell": {"a": 12.771, "b": 7.331, "c": 7.504, "beta": 124.54}, "sites": [["Tl", "4i", 0.3452, 0, 0.6938], ["Co", "2a", 0, 0, 0], ["Co", "4e", 0.25, 0.25, 0], ["Sc", "2c", 0, 0, 0.5], ["F", "4i", 0.0669, 0, 0.3132], ["F", "4i", 0.3142, 0, 0.0488], ["F", "8j", 0.1216, 0.1966, 0.0621], ["F", "8j", 0.1331, 0.1898, 0.6815]], "relaxed_in": "r²SCAN+U (U = 2.3 eV on Co)", "before_relaxation": {"source": "a calculated one from the Alexandria database", "space_group": "R-3m", "cell": {"a": 7.375, "c": 18.664}, "sites": [["Tl", "6c", 0, 0, 0.3966], ["Co", "9d", 0.5, 0, 0.5], ["Sc", "3a", 0, 0, 0], ["F", "18h", 0.1309, 0.8691, 0.9385], ["F", "18h", 0.1343, 0.8657, 0.1886]]}}, "values": {"formation_energy_eV_per_atom": -2.646, "energy_above_hull_meV_per_atom": 50, "band_gap_eV": 0.0, "states_at_fermi_level_per_eV_per_atom": 0.47, "unenhanced_sommerfeld_coefficient_mJ_per_K2_per_mol_of_atoms": 1.12, "density_g_per_cm3": 4.93, "volume_Å3_per_atom": 16.07, "magnetic_order": "ferrimagnetic", "kind_of_order_is_decided_in_this_method": false, "net_moment_μB_per_formula_unit": 3.24, "formation_energy_with_spin_orbit_eV_per_atom": -2.623, "band_gap_with_spin_orbit_eV": 0.0, "states_at_fermi_level_with_spin_orbit_per_eV_per_atom": 0.47, "dimensions_of_bonding": 3, "is_polar": false, "nearest_neighbours_Å": {"Co–F": 1.96, "Sc–F": 2.01, "Tl–F": 2.76}, "neighbours": {"Tl": "6 F at 2.76 to 3.05 Å [1 more F at 3.62 Å]", "Co1 and Co2": "6 F at 1.96 to 2.02 Å [CoF₆ octahedron, angles 85 to 95°]", "Sc": "6 F at 2.01 Å [ScF₆ octahedron, angles 87 to 93°]", "F1 and F4": "1 Co at 1.99 to 2.02 Å, 1 Sc at 2.01 Å (Co–F–Sc 136 to 139°) and 1 Tl at 3.00 to 3.05 Å", "F2 and F3": "2 Co at 1.96 to 1.98 Å (137 to 139° apart) and 1 Tl at 2.76 to 2.91 Å"}, "shortest_distances_of_other_pairs_Å": {"Tl–Co": 3.64, "Co–Co": 3.67, "Co–Sc": 3.75, "Tl–Sc": 3.78}, "lowest_mixture_of_other_formulas": [{"formula": "CoF2", "space_group": "P4_2/mnm", "share_of_atoms": 0.5, "formation_energy_eV_per_atom": -2.363, "structure_is_from": "the Materials Project"}, {"formula": "TlSc2F7", "space_group": "Cmmm", "share_of_atoms": 0.278, "formation_energy_eV_per_atom": -3.835, "structure_is_from": "Alexandria"}, {"formula": "Tl3F5", "space_group": "Pnma", "share_of_atoms": 0.222, "formation_energy_eV_per_atom": -2.02, "structure_is_from": "Alexandria"}], "energy_above_that_mixture_meV_per_atom": 50}, "notes_on_the_results": {"notes": ["The crystal's relaxation moved far from the starting structure.", "The crystal's relaxation began in space group R-3m with 18 atoms in the primitive cell, and didn't keep that symmetry.", "Through its 6 F, Tl shares faces with 2 Co and 1 Sc, and corners with 3 Co. Through its 6 F, Co1 shares corners with 6 Tl, 4 Co (Co–F–Co 137°) and 2 Sc. Through its 6 F, Co2 shares faces with 2 Tl, and corners with 4 Co (Co–F–Co 137 to 139°) and 2 Sc. Through its 6 F, Sc shares faces with 2 Tl, and corners with 6 Co.", "The formation energy is relative to hcp Tl, Co's fitted energy, hcp Sc (ferromagnetic in r²SCAN, unlike the real metal; the moments lower that metal by about 40 meV per Sc atom) and F₂'s fitted energy.", "The magnetic order is undecided, since the lowest states are too close to rank with confidence.", "Occupations of the d shells' natural orbitals, out of 1 for each spin, with U = 2.3 eV on Co: Co2, majority 1.00 × 3, 0.99 × 2 and minority 1.00, 0.74, 0.13, 0.11, 0.04; Co1, majority 1.00 × 3, 0.99 × 2 and minority 1.00, 0.70, 0.13, 0.12, 0.05.", "The electrons with a U may settle in several states, and this is the lowest that a search found in this cell. The orbitals with a U have less symmetry than the starting structure, and the atoms were free to follow.", "Its Fermi level lies about 0.4 eV above a gap of about 0.5 eV, with 2 electrons between them for every 18 atoms, and about 0.1 eV below a gap of about 2.7 eV, with 1 hole between them for every 18 atoms.", "The crystal comes out as a metal with its U, which suits insulators: a U favours moments, and an order of charges or orbitals that would open a gap can be missed."]}, "run_times": {"relaxation_and_ground_state": ["The learned potential PET-OMat, first guess at the structure, which DFT may not use (18 atoms): 13 s on 4 vCPUs (AMD EPYC).", "Our DFT code, r²SCAN+U single point, 8 runs (18 atoms): from 15 s (16 k-points, spin-polarised, light settings) to 38 s (36 k-points, spin-polarised) on 4 vCPUs (Intel Xeon), summing to 3.0 min.", "Our DFT code, r²SCAN+U single point, 11 runs (spin-polarised, light settings): from 13 s (18 atoms, 4×4×4 k-mesh) to 2.0 min (36 atoms, 32 k-points) on 16 vCPUs (Intel Xeon), summing to 8.5 min.", "Our DFT code, r²SCAN+U search for the lowest filling of the orbitals, 3 runs (18 atoms, 2×2×2 k-mesh, spin-polarised, light settings): 40 s to 12 min each on 4 vCPUs (Intel Xeon), summing to 18 min.", "Our DFT code, r²SCAN+U relaxation, 7 runs (spin-polarised): from 39 s (18 atoms, 72 k-points, 7 steps) to 8.7 min (36 atoms, 192 k-points, 7 steps) on 16 vCPUs (Intel Xeon), summing to 17 min.", "Our DFT code, r²SCAN+U single point with band energies, 2 runs (18 atoms, 384 k-points, spin-polarised): 59 s (bands at 39 k-points) and 86 s (bands at 226 k-points) on 16 vCPUs (Intel Xeon).", "Our DFT code, r²SCAN+U single point with density of states (18 atoms, 4×4×4 k-mesh, 8×8×8 k-mesh for the density of states, spin-polarised): 39 s on 16 vCPUs (Intel Xeon).", "Our DFT code, r²SCAN+U+SOC single point with density of states (18 atoms, 4×4×4 k-mesh, 8×8×8 k-mesh for the density of states): 1.8 min on 16 vCPUs (Intel Xeon).", "Together these used 9.7 vCPU-hours."]}}